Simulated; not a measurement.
{"material": "P6₃/mmc Hf₃Al₃C₅(0001) on Pm-3m Cu₃Au(111)", "family": "joints between two conductors", "design": {"substrate": "Cu3Au", "film": "Hf3Al3C5", "fit": 1}, "method": "One abrupt interface between two stoichiometric slabs in vacuum, at 0 K, with the film strained to the substrate. Indices are on the axes of each space group's standard setting. Each crystal was relaxed beforehand in r²SCAN+rVV10 in VASP. The learned potential PET-MAD ranked its faces and endings, and with D3 chose the arrangement, and but for magnetic metals and some other magnets set the film's thinning and inner displacements and each slab's far face, which DFT holds as they are. r²SCAN+rVV10 in our DFT code (PAW, 480 eV, dipole correction) relaxed up to 6 Å on each side of the interface, and the same atoms of each slab alone, for up to three pairs of endings. The values are those of the pair with the highest work of separation less the cost of its two cuts, which is the potential's less what the bare slabs gain in DFT.", "check_against_measurements": {"summary": "The works were compared with published values for 30 pairs. The 6 pairs of solid elements, whose values rest on estimated surface energies, were 0.27 J/m² off (root mean square), but the 24 of a metal on a carbide, nitride or boride, mostly measured as liquid drops and then raised by 28% (the median by which the solid metals' calculated surface energies exceed their liquids' measured surface tensions), were 1.3 J/m² too high on average, and their differences hardly beat predicting none (1.15 against 1.26 J/m²). The work functions of 41 faces, nearly all of elements, were 0.31 eV off, and 0.11 eV too low on average. Works between other compounds, and the distance, are unchecked. About a fifth of the library was added after this comparison: most of its magnets, ordered alloys and semimetals, every crystal of over 24 atoms, and those with Pr, Nd or a noble gas.", "properties": {"work of separation": {"bar": "missed, with an error in a change of 1.18 J/m², against a bar of 0.45 and 1.44 for predicting no change", "least_change_taken_as_resolved": "1.45 J/m²"}, "contact potential": {"bar": "missed, with an error in a change of 0.41 eV, against a bar of 0.30 and 0.82 for predicting no change", "least_change_taken_as_resolved": "0.45 eV"}}}, "warnings": ["Nothing tests how far the two crystals would react in time, or whether this interface could be grown. Other faces, endings or oxygen contents can give very different values."], "caution": "Some of these results are doubtful; see the notes after them.", "substrate": {"formula": "Cu3Au", "space_group": "Pm-3m", "lattice_lengths_A": [3.726, 3.726, 3.726], "face": "(111)", "cells_in_the_ending": 1, "outer_planes_before_relaxing": "Cu₃Au, Cu₃Au at 2.2 Å", "on_the_relaxed_bare_face": "each element's outermost atom lies at a depth of 0.0 Å for Au and 0.1 Å for Cu", "bare_work_function_eV": 4.98}, "film": {"formula": "Hf3Al3C5", "space_group": "P6_3/mmc", "lattice_lengths_A": [3.312, 3.312, 27.327], "face": "(0001)", "cells_in_the_ending": 1, "outer_planes_before_relaxing": "Al, C at 0.7 Å, Hf at 2.2 Å", "on_the_relaxed_bare_face": "each element's outermost atom lies at a depth of 0.0 Å for Al, 0.5 Å for C and 2.2 Å for Hf", "note": "The lattice lengths are the unstrained crystal's, and the bare levels the strained film's.", "bare_work_function_eV": 2.76}, "fit": "7 cells of Hf₃Al₃C₅(0001) on 3 of Cu₃Au(111), with [5-4-10] along [1-21], in 72.1 Å² and 149 atoms; the film is strained by +4.2% and +4.2% in the plane and −2.1% along its normal", "values": {"work_of_separation_J_per_m2": 2.8, "shortest_distance_across_A": 2.43, "contact_potential_eV": -2.23}, "standard_errors": {}, "definitions": {"work_of_separation_J_per_m2": "The energy to part the interface into two relaxed slabs, with the film still strained.", "shortest_distance_across_A": "The shortest distance between an atom of the substrate and one of the film.", "contact_potential_eV": "The film's work function less the substrate's, on the bare faces that join."}, "search": ["the learned potential PET-MAD, with D3's dispersion, relaxed 32 placings of 2 pairs of endings, and has a work of separation of 3.02 J/m² for this one", "Cu₃Au ends, before relaxing and in one cell of its face, in Cu₃Au, Cu₃Au at 2.2 Å", "Hf₃Al₃C₅ ends, before relaxing and in one cell of its face, in Al, C at 0.7 Å, Hf at 2.2 Å"], "other_endings": ["in the same DFT with Hf₃Al₃C₅ ending in AlC, Al at 2.0 Å, C at 2.7 Å, which ranks 1.03 J/m² behind: contact potential −0.26 eV and work of separation 1.77 J/m², with a bare work function of 4.72 eV for Hf₃Al₃C₅ and C–Cu nearest across (its joined cell's furthest atom, of Cu, moved 0.40 Å)"], "bonding": "shortest distance across 2.43 Å (Al–Cu, the film's atom first); contacts within 1.17 times their covalent radii and 0.7 Å of both atoms' shortest: Al–Cu 16.6 per nm² at 2.43–2.86 Å, Al–Au 4.2 per nm² at 2.50–2.53 Å", "structure": {"cell_A": [[0.0, 9.127, 0.0], [-7.904, -4.563, 0.0], [0.0, 0.0, 38.4]], "symbols": "Cu Cu Cu Au Cu Cu Cu Au Cu Cu Cu Au Cu Cu Cu Au Cu Cu Cu Au Cu Cu Cu Au Cu Cu Cu Au Cu Cu Cu Au Cu Cu Cu Au Cu Cu Cu Au Cu Cu Cu Au Cu Cu Cu Au Cu Cu Cu Au Cu Cu Cu Au Cu Cu Cu Au Cu Cu Cu Au Cu Cu Cu Au Cu Cu Cu Au Al C Al C Hf C Hf C Hf C Al Al C Al C Hf C Hf C Hf C Al Al C Al C Hf C Hf C Hf C Al Al C Al C Hf C Hf C Hf C Al Al C Al C Hf C Hf C Hf C Al Al C Al C Hf C Hf C Hf C Al Al C Al C Hf C Hf C Hf C Al", "substrate_atoms": 72, "positions_from_the_learned_potential_A": [[-6.63, 3.83, 6.95], [-5.27, 1.47, 6.95], [-3.91, 3.83, 6.95], [-2.63, 1.52, 6.83], [-1.33, 0.77, 9.03], [-2.63, 3.03, 9.03], [-3.94, 0.77, 9.03], [-5.27, 3.04, 9.05], [-3.95, 2.28, 11.17], [-5.27, 4.57, 11.17], [-6.59, 2.28, 11.17], [-7.9, -4.56, 11.17], [-6.59, 3.81, 13.28], [-5.28, 1.51, 13.28], [-3.94, 3.8, 13.27], [-2.63, 1.52, 13.31], [-1.34, 0.79, 15.49], [-2.61, 3.06, 15.42], [-3.99, 0.73, 15.4], [-5.27, 3.04, 15.37], [-3.88, 2.24, 17.43], [-5.27, 4.63, 17.41], [-6.65, 2.24, 17.43], [-5.27, 0.03, 17.64], [-1.36, 3.83, 6.95], [-7.9, -3.09, 6.95], [-6.54, -0.73, 6.95], [-5.27, -3.04, 6.83], [-3.96, 5.33, 9.03], [-5.27, -1.53, 9.03], [-6.57, -3.79, 9.03], [-7.9, -1.52, 9.05], [-6.58, -2.28, 11.17], [-7.9, 0.0, 11.17], [-1.32, 2.28, 11.17], [-2.63, 4.56, 11.17], [-1.29, 3.8, 13.35], [-0.01, 1.55, 13.34], [-6.6, -0.78, 13.35], [-5.27, -3.04, 13.31], [-3.91, 5.31, 15.4], [-5.28, -1.54, 15.49], [-6.61, -3.79, 15.42], [-0.0, 3.05, 15.61], [-6.51, -2.31, 17.8], [-0.02, 4.64, 17.88], [-1.36, 2.23, 17.84], [-7.88, 4.55, 17.6], [-3.99, -0.73, 6.95], [-2.63, 6.03, 6.95], [-1.27, -0.73, 6.95], [-7.9, 1.52, 6.83], [-6.6, 0.77, 9.03], [-7.9, 3.03, 9.03], [-1.3, 5.33, 9.03], [-2.63, -1.52, 9.05], [-1.31, 6.85, 11.17], [-2.63, 0.0, 11.17], [-3.96, -2.28, 11.17], [-5.27, 0.0, 11.17], [-3.96, -0.77, 13.29], [-2.62, 6.08, 13.3], [-1.32, -0.75, 13.29], [-0.0, 6.08, 13.31], [-6.59, 0.73, 15.44], [-0.01, 7.65, 15.39], [-1.29, 5.33, 15.5], [-2.63, 7.61, 15.42], [-1.3, 6.84, 17.6], [-2.64, 0.01, 17.6], [-3.97, 6.83, 17.58], [-2.66, 4.54, 17.62], [-4.82, 1.04, 31.57], [-2.94, 0.39, 31.4], [-2.94, 0.39, 29.44], [-4.82, 1.04, 28.55], [-4.44, -0.92, 27.19], [-2.94, 0.39, 25.93], [-4.82, 1.04, 24.62], [-4.45, -0.91, 23.28], [-2.96, 0.41, 22.04], [-4.82, 1.05, 20.67], [-4.45, -0.93, 19.83], [-1.43, 1.69, 31.57], [-7.45, -3.52, 31.4], [-7.46, -3.53, 29.44], [-1.44, 1.69, 28.55], [-1.06, -0.26, 27.19], [-7.46, -3.52, 25.93], [-1.43, 1.69, 24.62], [-1.06, -0.26, 23.28], [-7.45, -3.53, 22.05], [-1.44, 1.71, 20.63], [-1.08, -0.25, 19.84], [-2.56, 7.56, 31.57], [-0.68, 6.91, 31.4], [-0.68, 6.9, 29.44], [-2.56, 7.56, 28.55], [-2.19, 5.6, 27.19], [-0.68, 6.91, 25.93], [-2.56, 7.56, 24.61], [-2.19, 5.61, 23.28], [-0.66, 6.92, 22.05], [-2.56, 7.56, 20.59], [-2.17, 5.61, 19.84], [-5.95, -2.22, 31.57], [-4.07, 6.26, 31.4], [-4.07, 6.25, 29.44], [-5.95, -2.22, 28.55], [-5.57, 4.95, 27.19], [-4.07, 6.25, 25.93], [-5.95, -2.22, 24.62], [-5.58, 4.96, 23.29], [-4.08, 6.23, 22.04], [-5.97, -2.23, 20.63], [-5.61, 4.97, 19.79], [-7.08, 3.65, 31.57], [-5.19, 3.0, 31.4], [-5.2, 2.99, 29.44], [-7.08, 3.65, 28.55], [-6.7, 1.69, 27.19], [-5.2, 2.99, 25.93], [-7.08, 3.65, 24.62], [-6.71, 1.69, 23.29], [-5.2, 3.0, 22.02], [-7.08, 3.64, 20.66], [-6.69, 1.66, 19.79], [-0.3, 4.95, 31.57], [-6.32, -0.26, 31.4], [-6.33, -0.27, 29.44], [-0.31, 4.95, 28.55], [-7.83, -1.57, 27.19], [-6.33, -0.26, 25.93], [-0.31, 4.95, 24.62], [-7.84, -1.57, 23.28], [-6.32, -0.26, 22.05], [-0.29, 4.95, 20.62], [-7.84, -1.57, 19.84], [-3.69, 4.3, 31.57], [-1.81, 3.65, 31.4], [-1.81, 3.65, 29.44], [-3.69, 4.3, 28.55], [-3.32, 2.34, 27.19], [-1.81, 3.65, 25.93], [-3.69, 4.3, 24.62], [-3.32, 2.34, 23.29], [-1.82, 3.65, 22.05], [-3.7, 4.31, 20.66], [-3.29, 2.37, 19.79]], "relaxed_positions_A": [[-6.63, 3.83, 6.95], [-5.27, 1.47, 6.95], [-3.91, 3.83, 6.95], [-2.63, 1.52, 6.83], [-1.33, 0.77, 9.03], [-2.63, 3.03, 9.03], [-3.94, 0.77, 9.03], [-5.27, 3.04, 9.05], [-3.95, 2.28, 11.17], [-5.27, 4.57, 11.17], [-6.59, 2.28, 11.17], [-7.9, -4.56, 11.17], [-6.59, 3.81, 13.29], [-5.27, 1.51, 13.28], [-3.94, 3.8, 13.28], [-2.63, 1.52, 13.31], [-1.33, 0.79, 15.48], [-2.6, 3.06, 15.42], [-3.98, 0.73, 15.4], [-5.26, 3.04, 15.38], [-3.87, 2.25, 17.43], [-5.26, 4.62, 17.42], [-6.63, 2.24, 17.43], [-5.26, 0.03, 17.63], [-1.36, 3.83, 6.95], [-7.9, -3.09, 6.95], [-6.54, -0.73, 6.95], [-5.27, -3.04, 6.83], [-3.96, 5.33, 9.03], [-5.27, -1.53, 9.03], [-6.57, -3.79, 9.03], [-7.9, -1.52, 9.05], [-6.58, -2.28, 11.17], [-7.9, 0.0, 11.17], [-1.32, 2.28, 11.17], [-2.63, 4.56, 11.17], [-1.29, 3.8, 13.35], [-0.0, 1.55, 13.35], [-6.6, -0.78, 13.35], [-5.27, -3.04, 13.3], [-3.9, 5.31, 15.39], [-5.27, -1.55, 15.47], [-6.61, -3.79, 15.42], [0.01, 3.04, 15.61], [-6.51, -2.31, 17.79], [0.0, 4.62, 17.85], [-1.34, 2.23, 17.82], [-7.87, 4.54, 17.61], [-3.99, -0.73, 6.95], [-2.63, 6.03, 6.95], [-1.27, -0.73, 6.95], [-7.9, 1.52, 6.83], [-6.6, 0.77, 9.03], [-7.9, 3.03, 9.03], [-1.3, 5.33, 9.03], [-2.63, -1.52, 9.05], [-1.31, 6.85, 11.17], [-2.63, 0.0, 11.17], [-3.96, -2.28, 11.17], [-5.27, 0.0, 11.17], [-3.96, -0.77, 13.3], [-2.62, 6.08, 13.3], [-1.32, -0.75, 13.3], [0.01, 6.08, 13.31], [-6.57, 0.72, 15.43], [0.0, 7.64, 15.4], [-1.27, 5.33, 15.48], [-2.63, 7.6, 15.41], [-1.3, 6.83, 17.57], [-2.62, 0.01, 17.58], [-3.96, 6.83, 17.56], [-2.64, 4.55, 17.61], [-4.82, 1.04, 31.58], [-2.93, 0.39, 31.41], [-2.94, 0.38, 29.45], [-4.82, 1.04, 28.57], [-4.44, -0.92, 27.21], [-2.94, 0.39, 25.95], [-4.82, 1.04, 24.64], [-4.45, -0.91, 23.29], [-2.96, 0.4, 22.06], [-4.81, 1.04, 20.67], [-4.46, -0.93, 19.83], [-1.43, 1.69, 31.58], [-7.45, -3.52, 31.41], [-7.46, -3.53, 29.45], [-1.43, 1.69, 28.57], [-1.06, -0.27, 27.21], [-7.46, -3.52, 25.95], [-1.44, 1.69, 24.64], [-1.06, -0.26, 23.29], [-7.46, -3.53, 22.08], [-1.44, 1.72, 20.63], [-1.08, -0.25, 19.83], [-2.56, 7.56, 31.58], [-0.68, 6.91, 31.41], [-0.68, 6.9, 29.45], [-2.56, 7.56, 28.57], [-2.18, 5.6, 27.21], [-0.68, 6.91, 25.95], [-2.56, 7.56, 24.63], [-2.19, 5.61, 23.29], [-0.66, 6.92, 22.06], [-2.57, 7.56, 20.6], [-2.17, 5.61, 19.83], [-5.95, -2.22, 31.58], [-4.06, 6.26, 31.41], [-4.07, 6.25, 29.45], [-5.95, -2.22, 28.57], [-5.57, 4.95, 27.21], [-4.07, 6.25, 25.95], [-5.95, -2.22, 24.64], [-5.58, 4.95, 23.3], [-4.07, 6.23, 22.06], [-5.97, -2.22, 20.64], [-5.62, 4.97, 19.8], [-7.08, 3.65, 31.58], [-5.19, 3.0, 31.41], [-5.2, 2.99, 29.45], [-7.08, 3.65, 28.57], [-6.7, 1.69, 27.21], [-5.2, 2.99, 25.95], [-7.08, 3.64, 24.64], [-6.71, 1.69, 23.3], [-5.2, 2.99, 22.04], [-7.09, 3.63, 20.66], [-6.69, 1.64, 19.8], [-0.3, 4.95, 31.58], [-6.32, -0.26, 31.41], [-6.33, -0.27, 29.45], [-0.3, 4.95, 28.57], [-7.83, -1.57, 27.21], [-6.33, -0.27, 25.95], [-0.31, 4.95, 24.64], [-7.84, -1.57, 23.3], [-6.32, -0.26, 22.08], [-0.29, 4.94, 20.63], [-7.84, -1.57, 19.85], [-3.69, 4.3, 31.58], [-1.81, 3.65, 31.41], [-1.81, 3.64, 29.45], [-3.69, 4.3, 28.57], [-3.31, 2.34, 27.21], [-1.81, 3.65, 25.95], [-3.7, 4.3, 24.64], [-3.32, 2.34, 23.3], [-1.82, 3.65, 22.08], [-3.71, 4.31, 20.66], [-3.29, 2.38, 19.8]], "largest_force_eV_per_A": 0.025}, "notes_on_the_results": {"warnings": ["Hf₃Al₃C₅ has few states at its Fermi level, which its faces, strain or doping can therefore move, and it's calculated without spin–orbit coupling."]}, "run_times": ["structure search with the learned potential PET-MAD and D3 (149 atoms): 226 s on 16 vCPUs (AMD EPYC).", "r²SCAN+rVV10 relaxation of a slab in our DFT code, 5 runs (72 to 149 atoms): 42 to 283 s each on 16 vCPUs (AMD EPYC).", "r²SCAN+rVV10 single point of a slab in our DFT code, 3 runs (72 to 149 atoms): 131 to 698 s each on 60 vCPUs (AMD EPYC).", "r²SCAN+rVV10 single point of a slab in our DFT code, 2 runs (77 atoms): 212 to 214 s each on 16 vCPUs (AMD EPYC)."]}